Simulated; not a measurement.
{"formula": "C10H10O4S2", "space_group": "P-1", "property": "Bader charges", "method": {"name": "r²SCAN+rVV10, with Bader's analysis of the density", "program": "our DFT code", "known_error": "In our tests on over 100 crystals, our DFT code's and VASP's mean charges of an element differed by 0.01 e in the median, and by about 0.3 e at most, in perchlorates, where our DFT code's match a calculation with all the electrons."}, "notes": ["Sites are numbered by element in the order of the structure's list, and are given only where an element's atoms differ by 0.05 e or more.", "A Bader charge is not an oxidation state: in a salt it's usually smaller, and in an alloy it also counts how the atoms share the space.", "Our own script averages the atoms' charges, and gives any maximum of the density on a bond between two like atoms of a non-metal or metalloid to those atoms.", "The remaining notes are on the crystal's structure and ground state.", "In a crystal of molecules, the gap in r²SCAN+rVV10 was typically 35 to 45% narrower than by G₀W₀ in our tests."], "values": {"mean_charges_e": {"C": 0.27, "H": 0.21, "O": -1.24, "S": 0.1}, "charges_of_unlike_sites_e": {"C1": -0.2, "C2": 1.7, "C3": -0.13, "C4": -0.01, "C5": -0.02, "H1": 0.66, "H2": 0.12, "H3": 0.11, "H4": 0.07, "H5": 0.09}, "mean_basin_volumes_Å3": {"C": 9.0, "H": 4.7, "O": 16.3, "S": 23.5}}, "structure": {"cell": {"a": 5.42, "b": 6.738, "c": 7.354, "alpha": 82.79, "beta": 72.17, "gamma": 78.18}, "sites": [["C", "2i", 0.0589, 0.3037, 0.0829], ["C", "2i", 0.0824, 0.2346, 0.6051], ["C", "2i", 0.1452, 0.0221, 0.6889], ["C", "2i", 0.2009, 0.5928, 0.8751], ["C", "2i", 0.2583, 0.3986, 0.957], ["H", "2i", 0.2311, 0.4595, 0.4664], ["H", "2i", 0.2552, 0.924, 0.572], ["H", "2i", 0.2703, 0.0199, 0.7814], ["H", "2i", 0.3604, 0.6611, 0.778], ["H", "2i", 0.4609, 0.32, 0.9204], ["O", "2i", 0.1454, 0.6798, 0.3816], ["O", "2i", 0.29, 0.3167, 0.5182], ["S", "2i", 0.1616, 0.0583, 0.1773]], "relaxed_in": "r²SCAN+rVV10", "starting_structure": "a measured one from the Crystallography Open Database"}, "ground_state": {"method": "r²SCAN+rVV10", "program": "our DFT code", "energy_above_hull_meV_per_atom": 164, "magnetic_order": "none"}, "notes_on_the_results": {"notes": ["The remaining notes are on the crystal's structure and ground state.", "Its volume ends 7% smaller than in the measured structure from which it began. The calculation leaves out thermal and zero-point expansion."]}, "run_times": {"this_property": ["Our DFT code, r²SCAN+rVV10 single point with Bader charges (26 atoms, 168 k-points): 14 s on 16 vCPUs (AMD EPYC)."]}}